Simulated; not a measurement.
{"formula": "Cu5O2(SeO3)2Cl2", "space_group": "P2_1/c", "property": "Bader charges", "method": {"name": "r²SCAN+U (U = 3 eV on Cu), with Bader's analysis of the density", "program": "our DFT code", "known_error": "In our tests on over 100 crystals, our DFT code's and VASP's mean charges of an element differed by 0.01 e in the median, and by about 0.3 e at most, in perchlorates, where our DFT code's match a calculation with all the electrons."}, "notes": ["Sites are numbered by element in the order of the structure's list, and are given only where an element's atoms differ by 0.05 e or more.", "A Bader charge is not an oxidation state: in a salt it's usually smaller, and in an alloy it also counts how the atoms share the space.", "Our own script averages the atoms' charges, and gives any maximum of the density on a bond between two like atoms of a non-metal or metalloid to those atoms.", "The remaining notes are on the crystal's structure and ground state.", "In our tests on ten oxides and oxychlorides of divalent Cu, the gap in r²SCAN with a U missed measured ones by 0.4 eV on average, and was from 1.0 too narrow to 0.4 too wide.", "r²SCAN+U can choose the wrong magnetic order, or give one to a crystal that really has none."], "values": {"mean_charges_e": {"Cu": 1.19, "Se": 2.1, "Cl": -0.63, "O": -1.12}, "charges_of_unlike_sites_e": {"Cu1": 1.23, "Cu2": 1.16, "Cu3": 1.21}, "mean_basin_volumes_Å3": {"Cu": 10.2, "Se": 15.0, "Cl": 25.1, "O": 12.7}}, "structure": {"cell": {"a": 6.065, "b": 13.751, "c": 5.605, "beta": 95.6}, "sites": [["Cu", "2a", 0, 0, 0], ["Cu", "4e", 0.0711, 0.1892, 0.4494], ["Cu", "4e", 0.2401, 0.5036, 0.011], ["Se", "4e", 0.4382, 0.1347, 0.1009], ["Cl", "4e", 0.1668, 0.6742, 0.7636], ["O", "4e", 0.0043, 0.5615, 0.1801], ["O", "4e", 0.2523, 0.2216, 0.1848], ["O", "4e", 0.2772, 0.0579, 0.9265], ["O", "4e", 0.4737, 0.0731, 0.3691]], "relaxed_in": "r²SCAN+U (U = 3 eV on Cu)", "starting_structure": "a measured one from the Crystallography Open Database"}, "ground_state": {"method": "r²SCAN+U", "program": "our DFT code", "energy_above_hull_meV_per_atom": 0, "magnetic_order": "antiferromagnetic"}, "run_times": {"this_property": ["Our DFT code, r²SCAN+U single point with Bader charges (68 atoms, 48 k-points, spin-polarised): 8.1 min on 16 vCPUs (AMD EPYC)."]}}